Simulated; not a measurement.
{"formula": "Rb3VO(CO3)(O2)2", "space_group": "Cm", "property": "effective masses", "method": {"name": "r²SCAN without spin–orbit coupling or phonons, as the bare bands' conductivity masses, averaged over each edge's carriers at 300 K", "program": "The DFT code and BoltzTraP2 26.3.1"}, "notes": ["A carrier's mass is the harmonic mean over directions.", "The distance to the next band is the least at one k-point, among the states within 0.1 eV of the edge.", "A density-of-states mass gives the effective density of states at 300 K, and can lie under the conductivity mass where a band isn't parabolic.", "Values are capped at 50 mₑ. A heavier mass is only rough, and the interpolation's noise can make it far too light.", "Coordinates of k are in the reciprocal axes of the conventional cell.", "The remaining notes are on the crystal's structure and ground state.", "In a chromate or an alkali metal's vanadate, the gap in r²SCAN can be too wide, as four were by 15 to 23% in our tests."], "caution": "Some of these results are doubtful; see the notes after them.", "structure": {"cell": {"a": 9.122, "b": 9.632, "c": 5.845, "beta": 122.93}, "sites": [["Rb", "2a", 0, 0, 0], ["Rb", "4b", 0.0328, 0.282, 0.5473], ["V", "2a", 0.4025, 0, 0.9114], ["C", "2a", 0.7346, 0, 0.252], ["O", "2a", 0.2982, 0, 0.581], ["O", "2a", 0.6387, 0, 0.3513], ["O", "2a", 0.6465, 0, 0.9827], ["O", "2a", 0.8986, 0, 0.3937], ["O", "4b", 0.2925, 0.1334, -0.0013], ["O", "4b", 0.4251, 0.199, 0.9722]], "relaxed_in": "r²SCAN", "starting_structure": "a calculated one from the Open Quantum Materials Database"}, "values": {"electron_mass_mₑ": 13, "electron_masses_by_direction_mₑ": {"along b": 12, "at 13° from c": 12, "at 13° from the normal to the bc plane": 19}, "electron_density_of_states_mass_mₑ": 8.8, "effective_density_of_conduction_states_at_300_K_per_cm3": 6.5e+20, "conduction_bottom_at": "zone-boundary point k = (1, 0, −0.5)", "distance_to_the_next_conduction_band_eV": 0.25, "hole_mass_mₑ": 33, "hole_masses_by_direction_mₑ": {"at 13° from the normal to the ab plane": 19, "along b": 40, "at 13° from a": "over 50"}, "hole_density_of_states_mass_mₑ": 19, "effective_density_of_valence_states_at_300_K_per_cm3": 2.1e+21, "valence_top_at": "zone-boundary point k = (0, 1, 0)", "distance_to_the_next_valence_band_eV": 0.25}, "ground_state": {"method": "r²SCAN", "program": "dft", "energy_above_hull_meV_per_atom": 51, "magnetic_order": "none"}, "notes_on_the_results": {"notes": ["Holes, whose edge lies at the zone-boundary point k = (0, 1, 0): 18.7 mₑ at 13° from the normal to the ab plane, 40.4 along b and 87 at 13° from a, with a harmonic mean of 33.5. Their density-of-states mass, with all bands and valleys, is 19.4 mₑ. At the edge's own wavevector, the next band lies 0.38 eV lower. Among the states within 0.1 eV of the edge, that vertical distance falls to about 0.25 eV."], "on_the_method": {"known_error": "We have no test on bands as narrow as its electrons' and holes', whose masses depend strongly on the functional, and whose real carriers often hop as small polarons."}}, "run_times": {"this_property": ["r²SCAN single point with band energies, 3 runs (13 atoms, 45 k-points): from 9 s (bands at 76 k-points) to 27 s (bands at 320 k-points) on 16 vCPUs (AMD EPYC), summing to 59 s.", "r²SCAN single point with band energies (13 atoms, 45 k-points, bands at 61 k-points): 16 s on 4 vCPUs (AMD EPYC).", "BoltzTraP2, band interpolation and Boltzmann transport (13 atoms, 4 bands, 97 irreducible k-points): 3 s on 4 vCPUs (AMD EPYC).", "Together these used 17 vCPU-minutes."]}}